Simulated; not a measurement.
{"formula": "Zr2AuGe2", "space_group": "P4/mbm", "property": "optical response and colour of a metal", "method": {"name": "r²SCAN", "program": "dft", "known_error": "In our tests on 21 metals, its reflectance near 633 nm missed the measured one by 4 percentage points in the median, but by 19 to 28 in copper, TiN and AuAl₂, and in an earlier test by 38 in VN."}, "notes": ["The spectrum is that of independent particles, without local fields or spin–orbit coupling. The free electrons' damping isn't calculated, but taken as 0.1 eV. The transitions between bands are smeared by 0.1 eV, and their lifetimes, which would smooth peaks and dips, are left out.", "A reflectance is a flat surface's at normal incidence, and the colour is that of its mirror reflection in daylight. They and ε are means over polarisations. The film is free-standing and has that mean ε, and the sunlight is AM1.5G. The sphere is far smaller than the wavelength, and a value for a range is a mean over photon energy. The dip is the lowest clear local minimum from 390 to 750 nm, and its place is only rough.", "r²SCAN puts the filled d bands of Au too high, so any transitions from them begin too low, in a true metal by some tenths of an eV.", "The lowest plasmon is taken as the first energy at which ε₁ rises through zero with an ε₂ under 2, or under 5 if that zero is sharp. The strongest peak of energy loss can lie far higher. Over 8 eV ε₁ often grazes zero, so the plasmon can be many eV wide, and another zero could have counted. Its energy hasn't been tested against measurement."], "structure": {"cell": {"a": 6.861, "c": 3.91}, "sites": [["Zr", "4g", 0.1783, 0.6783, 0], ["Au", "2b", 0, 0, 0.5], ["Ge", "4h", 0.3733, 0.8733, 0.5]], "relaxed_in": "r²SCAN", "starting_structure": "a calculated one from the Alexandria database"}, "values": {"unscreened_plasma_energy_of_free_electrons_eV": 2.76, "least_unscreened_plasma_energy_over_polarisations_eV": 2.16, "polarisation_of_plasmon_and_onset": "along c", "lowest_plasmon_eV": 16.98, "interband_onset_eV": null, "reflectance_percent": {"450 nm": 51, "550 nm": 47, "633 nm": 49, "650 nm": 50}, "permittivity_at_633_nm": {"ε1": 8.4, "ε2": 20}, "dip_in_reflectance": {"wavelength_nm": 560, "reflectance_percent": 47}, "interband_ε2": {"0.5 eV": 35, "0.75 eV": 28, "1 eV": 23, "1.25 eV": 21, "1.5 eV": 21, "2 eV": 20, "3 eV": 18, "5 eV": 12}, "colour_CIELAB": {"L*": 75, "a*": 2, "b*": -3, "C*": 3}, "sunlight_absorbed_by_an_opaque_piece_percent": 49, "daylight_through_a_10_nm_film_percent": 23, "width_of_hyperbolic_range_eV": 0.0, "absorption_of_a_small_sphere_in_water_um2_per_um3": {"400 to 700 nm": 10, "700 to 1350 nm": 4.6}, "mean_interband_ε2_from_800_to_2500_nm": 25}, "ground_state": {"method": "r²SCAN", "program": "dft", "energy_above_hull_meV_per_atom": 74, "magnetic_order": "none"}, "notes_on_the_results": {"notes": ["The free electrons' plasma energy is 2.76 eV (2.2 across c and 3.7 along c). The plasmon is given for light polarised along c, where the crystal conducts best. That polarisation's ε₁ first rises through zero at 0.74 eV, but with an ε₂ of 23 that is too damped to count as a plasmon. The lowest zero that is sharp, or has little loss, is the plasmon at 16.98 eV.", "For light polarised along c, the ε₂ of the transitions between bands is already over 1 at 0.3 eV, the lowest energy that is looked at, so no onset is given. A clear window, in which it stays under 1 just above the plasmon, is looked for only where the plasmon lies under 5 eV.", "At 633 nm, depending on the polarisation, it reflects 51% across c and 46% along c, a contrast of 5 points.", "The absorption of a small sphere of it in water has no strong, clear peak between 0.5 and 5 eV, but rises to 42 μm² per μm³ by 5 eV. The sphere's plasmon needs ε₁ near −3.5 and a small ε₂.", "From 4.66 eV to 5.73 eV, ε₁ is negative for one polarisation and positive for another, and that is the widest of several such stretches. But to count as hyperbolic it has to be larger in size than ε₂ in both, and no such range is 0.05 eV wide. Within that stretch it comes nearest at 5.11 eV, where ε is −1.5 + 14i across c and 1.1 + 10i along c."]}, "run_times": {"this_property": ["r²SCAN single point with independent-particle optics (10 atoms, 350 k-points, 175-point k-mesh for the optics, 147 bands, k·p interpolation between the k-points): 69 s on 4 vCPUs (AMD EPYC)."]}}